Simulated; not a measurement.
{"formula": "ZnIn2Ga3", "space_group": "Cm", "property": "Bader charges", "method": {"name": "r²SCAN, with Bader's analysis of the density", "program": "our DFT code", "known_error": "In our tests on over 100 crystals, our DFT code's and VASP's mean charges of an element differed by 0.01 e in the median, and by about 0.3 e at most, in perchlorates, where our DFT code's match a calculation with all the electrons."}, "notes": ["Sites are numbered by element in the order of the structure's list, and are given only where an element's atoms differ by 0.05 e or more.", "A Bader charge is not an oxidation state: in a salt it's usually smaller, and in an alloy it also counts how the atoms share the space.", "Our own script averages the atoms' charges, and gives any maximum of the density on a bond between two like atoms of a non-metal or metalloid to those atoms.", "Electrons between the atoms, as in an electride, count as an atom's unless the density has a maximum there."], "structure": {"cell": {"a": 10.061, "b": 4.081, "c": 7.574, "beta": 128.1}, "sites": [["Zn", "2a", 0, 0, 0], ["In", "2a", 0.2766, 0, 0.9855], ["In", "2a", 0.4356, 0, 0.6613], ["Ga", "2a", 0.0111, 0, 0.3618], ["Ga", "2a", 0.6952, 0, 0.2532], ["Ga", "2a", 0.7002, 0, 0.6199]], "relaxed_in": "r²SCAN", "starting_structure": "a calculated one from the Alexandria database"}, "values": {"mean_charges_e": {"Zn": -0.17, "In": 0.27, "Ga": -0.12}, "charges_of_unlike_sites_e": {"Ga1": -0.05, "Ga2": -0.05, "Ga3": -0.26}, "mean_basin_volumes_Å3": {"Zn": 16.9, "In": 23.3, "Ga": 19.6}}, "ground_state": {"method": "r²SCAN", "program": "our DFT code", "energy_above_hull_meV_per_atom": 63, "magnetic_order": "none"}, "run_times": {"this_property": ["Our DFT code, r²SCAN single point with Bader charges (6 atoms, 756 k-points): 58 s on 4 vCPUs (AMD EPYC)."]}}